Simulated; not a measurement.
{"formula": "C24H22K2O12P4", "space_group": "P-1", "property": "electric field gradients and quadrupole couplings", "method": {"name": "r²SCAN+rVV10", "program": "dft", "known_error": "In our tests on 74 crystals, 83 quadrupole couplings of various elements lay typically 10% from the measured ones, and within 25% four times in five, though small ones can be far off."}, "notes": ["The gradients are for atoms at rest. Vzz is the tensor's principal value of largest size. A coupling is the size of eQVzz/h, for the isotope's tabulated quadrupole moment Q (Stone, IAEA, INDC(NDS)-0833, 2021). A site's number counts its element's sites in the structure's order.", "Our tests had no ²H. Where water or a CH₃, NH₃ or NH₄ group turns, a measured coupling is an average, and can be far smaller.", "The remaining notes are on the crystal's structure and ground state.", "The gap in r²SCAN+rVV10 is typically 20 to 30% too narrow, by our tests."], "caution": "Some of these results are doubtful; see the notes after them.", "structure": {"cell": {"a": 5.765, "b": 7.653, "c": 14.987, "alpha": 78.55, "beta": 88.96, "gamma": 86.38}, "sites": [["K", "2i", 0.2286, 0.2968, 0.0004], ["H", "2i", 0.0023, 0.0421, 0.6868], ["H", "2i", 0.0699, 0.9092, 0.1183], ["H", "2i", 0.0961, 0.5081, 0.7635], ["H", "2i", 0.1228, 0.1171, 0.5281], ["H", "2i", 0.2369, 0.5879, 0.6084], ["H", "2i", 0.2192, 0.1736, 0.4026], ["H", "2i", 0.3488, 0.6494, 0.4846], ["H", "2i", 0.3377, 0.2409, 0.2445], ["H", "2i", 0.4313, 0.5778, 0.8812], ["H", "2i", 0.4506, 0.0525, 0.8787], ["H", "2i", 0.4888, 0.7266, 0.3283], ["C", "2i", 0.0029, 0.5254, 0.291], ["C", "2i", 0.0436, 0.5232, 0.4525], ["C", "2i", 0.0771, 0.5194, 0.6202], ["C", "2i", 0.1729, 0.9947, 0.6668], ["C", "2i", 0.2082, 0.6137, 0.2711], ["C", "2i", 0.2489, 0.6125, 0.4315], ["C", "2i", 0.2427, 0.0365, 0.5764], ["C", "2i", 0.33, 0.657, 0.3425], ["C", "2i", 0.3216, 0.8934, 0.7323], ["C", "2i", 0.3905, 0.1245, 0.385], ["C", "2i", 0.458, 0.1647, 0.2945], ["C", "2i", 0.4624, 0.9776, 0.5482], ["P", "2i", 0.2354, 0.8415, 0.8494], ["P", "2i", 0.3101, 0.6696, 0.1556], ["O", "2i", -0.0106, 0.9083, 0.8611], ["O", "2i", 0.1085, 0.7892, 0.0999], ["O", "2i", 0.2599, 0.6347, 0.8836], ["O", "2i", 0.34, 0.5032, 0.1147], ["O", "2i", 0.4194, 0.916, 0.9046], ["O", "2i", 0.4695, 0.2326, 0.8464]], "relaxed_in": "r²SCAN+rVV10", "starting_structure": "a measured one from the Crystallography Open Database"}, "values": {"sites": {"K": {"Vzz_1e21_V_per_m2": -1.96, "asymmetry": 0.91, "Vzz_axis": "at 36° to its shortest bond (to O)", "isotope": "39K", "quadrupole_coupling_size_MHz": 2.86, "highest_NQR_line_MHz": 1.62}, "H1": {"Vzz_1e21_V_per_m2": 2.83, "asymmetry": 0.05, "isotope": "2H", "quadrupole_coupling_size_MHz": 0.195, "highest_NQR_line_MHz": 0.149}, "H2": {"Vzz_1e21_V_per_m2": 2.18, "asymmetry": 0.13, "isotope": "2H", "quadrupole_coupling_size_MHz": 0.15, "highest_NQR_line_MHz": 0.118}, "H3": {"Vzz_1e21_V_per_m2": 2.79, "asymmetry": 0.07, "isotope": "2H", "quadrupole_coupling_size_MHz": 0.192, "highest_NQR_line_MHz": 0.148}, "H4": {"Vzz_1e21_V_per_m2": 2.9, "asymmetry": 0.07, "isotope": "2H", "quadrupole_coupling_size_MHz": 0.2, "highest_NQR_line_MHz": 0.154}, "H5": {"Vzz_1e21_V_per_m2": 2.88, "asymmetry": 0.08, "isotope": "2H", "quadrupole_coupling_size_MHz": 0.199, "highest_NQR_line_MHz": 0.153}, "H6": {"Vzz_1e21_V_per_m2": 2.89, "asymmetry": 0.08, "isotope": "2H", "quadrupole_coupling_size_MHz": 0.2, "highest_NQR_line_MHz": 0.154}, "H7": {"Vzz_1e21_V_per_m2": 2.89, "asymmetry": 0.08, "isotope": "2H", "quadrupole_coupling_size_MHz": 0.2, "highest_NQR_line_MHz": 0.154}, "H8": {"Vzz_1e21_V_per_m2": 2.77, "asymmetry": 0.08, "isotope": "2H", "quadrupole_coupling_size_MHz": 0.192, "highest_NQR_line_MHz": 0.148}, "H9": {"Vzz_1e21_V_per_m2": 1.39, "asymmetry": 0.21, "isotope": "2H", "quadrupole_coupling_size_MHz": 0.096, "highest_NQR_line_MHz": 0.077}, "H10": {"Vzz_1e21_V_per_m2": 1.34, "asymmetry": 0.18, "isotope": "2H", "quadrupole_coupling_size_MHz": 0.093, "highest_NQR_line_MHz": 0.074}, "H11": {"Vzz_1e21_V_per_m2": 2.82, "asymmetry": 0.05, "isotope": "2H", "quadrupole_coupling_size_MHz": 0.195, "highest_NQR_line_MHz": 0.148}, "C1": {"Vzz_1e21_V_per_m2": 3.35, "asymmetry": 0.08}, "C2": {"Vzz_1e21_V_per_m2": 2.85, "asymmetry": 0.38}, "C3": {"Vzz_1e21_V_per_m2": 2.84, "asymmetry": 0.14}, "C4": {"Vzz_1e21_V_per_m2": 3.39, "asymmetry": 0.1}, "C5": {"Vzz_1e21_V_per_m2": 2.5, "asymmetry": 0.22}, "C6": {"Vzz_1e21_V_per_m2": 2.79, "asymmetry": 0.13}, "C7": {"Vzz_1e21_V_per_m2": 2.82, "asymmetry": 0.12}, "C8": {"Vzz_1e21_V_per_m2": 3.37, "asymmetry": 0.08}, "C9": {"Vzz_1e21_V_per_m2": 2.32, "asymmetry": 0.32}, "C10": {"Vzz_1e21_V_per_m2": 2.94, "asymmetry": 0.11}, "C11": {"Vzz_1e21_V_per_m2": 3.38, "asymmetry": 0.11}, "C12": {"Vzz_1e21_V_per_m2": 2.91, "asymmetry": 0.37}, "P1": {"Vzz_1e21_V_per_m2": -3.37, "asymmetry": 0.99}, "P2": {"Vzz_1e21_V_per_m2": 3.55, "asymmetry": 0.26}, "O1": {"Vzz_1e21_V_per_m2": 7.6, "asymmetry": 0.31, "isotope": "17O", "quadrupole_coupling_size_MHz": 4.7, "highest_NQR_line_MHz": 1.39}, "O2": {"Vzz_1e21_V_per_m2": 10.7, "asymmetry": 0.81, "isotope": "17O", "quadrupole_coupling_size_MHz": 6.59, "highest_NQR_line_MHz": 1.8}, "O3": {"Vzz_1e21_V_per_m2": 10.1, "asymmetry": 0.82, "isotope": "17O", "quadrupole_coupling_size_MHz": 6.26, "highest_NQR_line_MHz": 1.71}, "O4": {"Vzz_1e21_V_per_m2": 7.88, "asymmetry": 0.33, "isotope": "17O", "quadrupole_coupling_size_MHz": 4.88, "highest_NQR_line_MHz": 1.43}, "O5": {"Vzz_1e21_V_per_m2": 9.61, "asymmetry": 0.78, "isotope": "17O", "quadrupole_coupling_size_MHz": 5.95, "highest_NQR_line_MHz": 1.63}, "O6": {"Vzz_1e21_V_per_m2": 7.93, "asymmetry": 0.34, "isotope": "17O", "quadrupole_coupling_size_MHz": 4.91, "highest_NQR_line_MHz": 1.44}}}, "ground_state": {"method": "r²SCAN+rVV10", "program": "dft", "energy_above_hull_meV_per_atom": 110, "magnetic_order": "none"}, "notes_on_the_results": {"notes": ["Where the asymmetry is near 1, Vzz's sign and axis say little."]}, "run_times": {"this_property": ["r²SCAN+rVV10 single point with electric field gradients (64 atoms, 64 k-points): 37 s on 16 vCPUs (AMD EPYC)."]}}